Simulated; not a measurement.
{"material": "AlN with Ti on 8.33% of the cation sites and C on 8.33% of the anion sites, stress-free", "series": ["AlN with 4 X on cation sites and 4 C on anion sites, in a cell of 48 formula units, stress-free: the element X changes", "AlN with n Ti on cation sites and n C on anion sites, in a cell of 48 formula units, stress-free: the number n changes", "Wurtzites with 4 Ti on cation sites and 4 C on anion sites, in a cell of 48 formula units, stress-free: the host changes"], "method": "Plane-wave PAW DFT in our DFT code, with static nuclei, in a neutral periodic cell of 48 formula units, Al44Ti4C4N44. Structures were searched with the learned potential PET-MAD, which also proposed the steps, and relaxed on r²SCAN+rVV10's forces at the k-point (¼, ¼, ¼). Values in r²SCAN, PBEsol and LDA are each relaxed again in that functional, on its own lattice, and HSE06's are single points on the r²SCAN+rVV10 structures. Energies, gaps and charges are taken on four k-points that include Γ, after a search for lower electronic states, which also tries spin in the main method, and in the others if the gap is narrow. A gap is between the last filled and the first empty level there, a defect's included. The smooth cutoff is centred at 570 eV, or 510 eV in HSE06. The cell's size and c/a are free, and it keeps its hexagonal or cubic shape. The cations are in one fixed quasi-random arrangement. Coordinations are Hoppe's effective ones, with their weighted bond lengths. PET-MAD tried each compensating vacancy or guest anion on each site in turn, separately in each stress-free phase. The layered structure is the wurtzite's own cell, relaxed with each column's mean buckling held at zero, so it needn't be a minimum. Rock salt and zinc blende have a quasi-random arrangement of their own. Two cells' levels are lined up by the mean electrostatic potential at their N atoms. There is no vibrational, surface or interface energy.", "known_errors": ["The checks against measurements give mean differences, for r²SCAN+rVV10 unless another method is named. Our marks were set beforehand. A value's is in brackets, and changes between compositions or stresses have to be within 50% of their size, with 80% going the right way.", "The lattice constant a, against AlScN and GaScN films: 0.8% off on 13 values (mark 1%); the changes are 31% off; 9 of 9 go the right way. This met our marks.", "The ratio c/a, against AlScN, AlBN, GaScN and ZnMgO films: 0.9% off on 20 values (mark 1.5%); the changes are 33% off; 12 of 12 go the right way. This met our marks.", "The HSE06 gap, against AlScN, AlBN, AlYN and ZnMgO films: 12% off on 13 values (mark 10%); the changes are 39% off; 7 of 8 go the right way. This missed our marks.", "The dopant's share past which rock salt is lower than wurtzite, against where it first appears in films: 33% off on 4 values (mark 25%). This missed our marks. It's 49% against 35 to 40% in AlScN, 37% against 58% in ZnMgO, and 19% against 30% in AlCrN.", "Other dopants weren't checked, nor the effects of vacancies or strain.", "VASP's r²SCAN+rVV10 differs by 1% on 7 energies (of 339 meV per formula unit on average).", "In undoped crystals, on 33 energies (of 350 meV per formula unit on average), the differences from the RPA are 3% for r²SCAN+rVV10, 5% for r²SCAN, 9% for PBEsol, 6% for LDA and 4% for HSE06.", "A doped cell's stress-free phases are searched twice, the second time harder. So a lower form may remain.", "Another quasi-random arrangement of the dopants changed 36 energies between phases by 5% on average, and 27 meV per formula unit at most."], "energy_over_the_wurtzite_phase_meV_per_formula_unit": {"layered hexagonal (held flat)": {"r²SCAN+rVV10": 165.6, "r²SCAN": 175.9, "PBEsol": 131.5, "LDA": 126.2, "HSE06": 165.2, "methods_agree_on_the_sign": "yes"}, "rock salt": {"r²SCAN+rVV10": 251.1, "r²SCAN": 293.4, "PBEsol": 156.0, "LDA": 140.7, "HSE06": 243.0, "methods_agree_on_the_sign": "yes"}, "zinc blende": {"r²SCAN+rVV10": 49.3, "r²SCAN": 49.6, "PBEsol": 45.9, "LDA": 46.5, "HSE06": 54.0, "methods_agree_on_the_sign": "yes"}}, "lowest_of_these": {"r²SCAN+rVV10": "wurtzite", "r²SCAN": "wurtzite", "PBEsol": "wurtzite", "LDA": "wurtzite", "HSE06": "wurtzite"}, "changes": {"from": "AlN, stress-free", "the layered hexagonal (held flat) phase's energy over the wurtzite phase's, in meV per formula unit": {"r²SCAN+rVV10": -51.8, "r²SCAN": -51.5, "PBEsol": -53.2, "LDA": -55.0, "HSE06": -50.7, "methods_agree_on_the_sign": "yes"}, "the rock salt phase's energy over the wurtzite phase's, in meV per formula unit": {"r²SCAN+rVV10": -49.8, "r²SCAN": -48.8, "PBEsol": -52.7, "LDA": -53.3, "HSE06": -47.4, "methods_agree_on_the_sign": "yes"}, "the zinc blende phase's energy over the wurtzite phase's, in meV per formula unit": {"r²SCAN+rVV10": 1.4, "r²SCAN": 1.3, "PBEsol": 1.4, "LDA": 1.4, "HSE06": 1.7, "methods_agree_on_the_sign": "too close to tell"}, "the wurtzite phase's gap, in eV": {"r²SCAN+rVV10": -1.8, "r²SCAN": -1.8, "PBEsol": -1.4, "LDA": -1.7, "HSE06": -1.69, "methods_agree_on_the_sign": "yes"}, "the wurtzite phase's last filled and first empty levels, in eV": {"HSE06": [0.94, -0.74]}}, "phases": {"wurtzite": {"search": "PET-MAD relaxed 251 starts, of which 251 kept this phase, and r²SCAN+rVV10 refined 18.", "r²SCAN+rVV10": {"a_A": 3.138, "c_A": 4.976, "c_over_a": 1.586, "mean_u": 0.3843, "least_and_most_buckling_of_a_column_A": [0.49, 0.59], "volume_per_cation_site_A3": 21.21, "by_element": {"Al": {"coordination": 4.0, "bond_A": 1.9, "bader_charge_e": 2.49}, "Ti": {"coordination": 4.0, "bond_A": 1.948, "bader_charge_e": 1.94}, "N": {"coordination": 4.0, "bond_A": 1.9, "bader_charge_e": -2.44}, "C": {"coordination": 4.0, "bond_A": 1.937, "bader_charge_e": -2.51}}}, "r²SCAN": {"a_A": 3.141, "c_A": 4.983}, "PBEsol": {"a_A": 3.146, "c_A": 4.979}, "LDA": {"a_A": 3.122, "c_A": 4.939}, "gap_eV": {"r²SCAN+rVV10": 3.09, "r²SCAN": 3.1, "PBEsol": 2.71, "LDA": 2.72, "HSE06": 3.94}, "lowest_sites_found": [{"what": "C", "bonded_sites": ["Al", "Al", "Al", "Ti"], "nearest_dopant_A": 1.9}, {"what": "C", "bonded_sites": ["Al", "Al", "Al", "Ti"], "nearest_dopant_A": 1.9}, {"what": "C", "bonded_sites": ["Al", "Al", "Ti", "Ti"], "nearest_dopant_A": 1.9}, {"what": "C", "bonded_sites": ["Al", "Al", "Al", "Ti"], "nearest_dopant_A": 1.9}]}, "layered hexagonal (held flat)": {"r²SCAN+rVV10": {"a_A": 3.316, "c_A": 4.169, "c_over_a": 1.257, "mean_u": 0.5, "least_and_most_buckling_of_a_column_A": [0.0, 0.0], "volume_per_cation_site_A3": 19.85, "by_element": {"Al": {"coordination": 4.7, "bond_A": 1.956, "bader_charge_e": 2.52}, "Ti": {"coordination": 4.8, "bond_A": 2.005, "bader_charge_e": 1.97}, "N": {"coordination": 4.7, "bond_A": 1.957, "bader_charge_e": -2.46}, "C": {"coordination": 4.9, "bond_A": 1.983, "bader_charge_e": -2.62}}}, "r²SCAN": {"a_A": 3.319, "c_A": 4.176}, "PBEsol": {"a_A": 3.326, "c_A": 4.172}, "LDA": {"a_A": 3.301, "c_A": 4.131}, "gap_eV": {"r²SCAN+rVV10": 1.92, "r²SCAN": 1.93, "PBEsol": 1.6, "LDA": 1.6, "HSE06": 2.74}, "last_filled_and_first_empty_levels'_shifts_from_the_wurtzite_phase_eV": {"HSE06": [0.76, -0.44]}}, "rock salt": {"search": "PET-MAD relaxed 251 starts, of which 251 kept this phase, and r²SCAN+rVV10 refined 11.", "r²SCAN+rVV10": {"a_A": 4.072, "volume_per_cation_site_A3": 16.88, "by_element": {"Al": {"coordination": 6.0, "bond_A": 2.031, "bader_charge_e": 2.54}, "Ti": {"coordination": 5.9, "bond_A": 2.068, "bader_charge_e": 2.0}, "N": {"coordination": 6.0, "bond_A": 2.033, "bader_charge_e": -2.48}, "C": {"coordination": 5.9, "bond_A": 2.038, "bader_charge_e": -2.59}}}, "r²SCAN": {"a_A": 4.077}, "PBEsol": {"a_A": 4.08}, "LDA": {"a_A": 4.046}, "gap_eV": {"r²SCAN+rVV10": 1.56, "r²SCAN": 1.57, "PBEsol": 1.22, "LDA": 1.19, "HSE06": 2.37}, "last_filled_and_first_empty_levels'_shifts_from_the_wurtzite_phase_eV": {"HSE06": [0.66, -0.91]}, "lowest_sites_found": [{"what": "C", "bonded_sites": ["Al", "Al", "Al", "Al", "Ti", "Ti"], "nearest_dopant_A": 2.0}, {"what": "C", "bonded_sites": ["Al", "Al", "Al", "Al", "Ti", "Ti"], "nearest_dopant_A": 2.0}, {"what": "C", "bonded_sites": ["Al", "Al", "Al", "Al", "Ti", "Ti"], "nearest_dopant_A": 2.0}, {"what": "C", "bonded_sites": ["Al", "Al", "Al", "Al", "Ti", "Ti"], "nearest_dopant_A": 2.0}]}, "zinc blende": {"search": "PET-MAD relaxed 251 starts, of which 251 kept this phase, and r²SCAN+rVV10 refined 13.", "r²SCAN+rVV10": {"a_A": 4.4, "volume_per_cation_site_A3": 21.29, "by_element": {"Al": {"coordination": 4.0, "bond_A": 1.901, "bader_charge_e": 2.48}, "Ti": {"coordination": 4.0, "bond_A": 1.95, "bader_charge_e": 1.91}, "N": {"coordination": 4.0, "bond_A": 1.901, "bader_charge_e": -2.44}, "C": {"coordination": 4.0, "bond_A": 1.948, "bader_charge_e": -2.42}}}, "r²SCAN": {"a_A": 4.405}, "PBEsol": {"a_A": 4.408}, "LDA": {"a_A": 4.373}, "gap_eV": {"r²SCAN+rVV10": 2.69, "r²SCAN": 2.71, "PBEsol": 2.24, "LDA": 2.24, "HSE06": 3.35}, "last_filled_and_first_empty_levels'_shifts_from_the_wurtzite_phase_eV": {"HSE06": [-0.29, -0.89]}, "lowest_sites_found": [{"what": "C", "bonded_sites": ["Al", "Al", "Al", "Ti"], "nearest_dopant_A": 1.9}, {"what": "C", "bonded_sites": ["Al", "Al", "Ti", "Ti"], "nearest_dopant_A": 1.9}, {"what": "C", "bonded_sites": ["Al", "Al", "Ti", "Ti"], "nearest_dopant_A": 1.9}, {"what": "C", "bonded_sites": ["Al", "Al", "Al", "Ti"], "nearest_dopant_A": 1.9}]}}, "r²SCAN+rVV10_structure_of_the_wurtzite_phase": {"cell_A": [[9.414, 0.0, 0.0], [0.0, 10.87, 0.0], [0.0, 0.0, 9.951]], "fractional_positions": {"Al": "0.9994 0.0008 0.0010; 0.1650 0.2496 0.0009; 0.9999 0.1663 0.2517; 0.1649 0.4151 0.2467; 0.9974 0.0006 0.5026; 0.1633 0.2490 0.5024; 0.9985 0.1655 0.7514; 0.1617 0.4146 0.7534; 0.9987 0.4995 0.0018; 0.1655 0.7501 0.0005; 0.0025 0.6647 0.2507; 0.1646 0.9159 0.2465; 0.9984 0.4988 0.5026; 0.1642 0.7503 0.5024; 0.0008 0.6648 0.7512; 0.1625 0.9160 0.7515; 0.3328 0.0001 0.9972; 0.5001 0.2499 0.9998; 0.3320 0.1672 0.2466; 0.4958 0.4157 0.2535; 0.5005 0.2444 0.5019; 0.3294 0.1664 0.7521; 0.3324 0.5003 0.9955; 0.4998 0.7513 0.9972; 0.3313 0.6671 0.2462; 0.5006 0.9193 0.2470; 0.5025 0.7508 0.5032; 0.3333 0.6731 0.7519; 0.5034 0.9173 0.7508; 0.6677 0.0003 0.0012; 0.8333 0.2503 0.0022; 0.6664 0.1679 0.2506; 0.8359 0.4153 0.2528; 0.6707 0.9992 0.5020; 0.8324 0.2492 0.5014; 0.6694 0.1628 0.7530; 0.8367 0.4150 0.7515; 0.6678 0.5008 0.9984; 0.8357 0.7507 0.9982; 0.8351 0.9196 0.2510; 0.6726 0.5009 0.4970; 0.8378 0.7518 0.5025; 0.6700 0.6696 0.7506; 0.8346 0.9162 0.7522", "Ti": "0.3324 0.9977 0.4957; 0.5046 0.4155 0.7356; 0.3279 0.5026 0.4965; 0.6675 0.6700 0.2475", "N": "0.0001 0.0012 0.1918; 0.1652 0.2488 0.1916; 0.9987 0.1651 0.4430; 0.1583 0.4121 0.4382; 0.9970 0.0000 0.6929; 0.1627 0.2497 0.6930; 0.9989 0.1664 0.9424; 0.1640 0.4156 0.9445; 0.0011 0.4996 0.1921; 0.1655 0.7498 0.1911; 0.0006 0.6650 0.4424; 0.1586 0.9141 0.4384; 0.9987 0.4994 0.6929; 0.1634 0.7504 0.6926; 0.0003 0.6656 0.9421; 0.1644 0.9163 0.9442; 0.3322 0.9998 0.1922; 0.4985 0.2484 0.1909; 0.3303 0.1684 0.4389; 0.5016 0.2407 0.6939; 0.3321 0.1680 0.9440; 0.5004 0.4163 0.9371; 0.3294 0.5002 0.1902; 0.4945 0.7539 0.1885; 0.3340 0.6770 0.4380; 0.5077 0.9147 0.4386; 0.5040 0.7510 0.6930; 0.3330 0.6693 0.9433; 0.5017 0.9177 0.9434; 0.6679 0.0006 0.1920; 0.8346 0.2486 0.1933; 0.6676 0.1634 0.4422; 0.8373 0.4144 0.4444; 0.6710 0.9983 0.6927; 0.8323 0.2490 0.6928; 0.6674 0.1663 0.9435; 0.8342 0.4157 0.9412; 0.8412 0.7539 0.1900; 0.6708 0.6700 0.4449; 0.8348 0.9163 0.4417; 0.6780 0.5051 0.6915; 0.8365 0.7510 0.6929; 0.6678 0.6692 0.9415; 0.8338 0.9170 0.9430", "C": "0.4987 0.4157 0.4544; 0.3322 0.9982 0.6875; 0.3306 0.5020 0.6939; 0.6664 0.5023 0.1948"}}, "run_times": ["one phase's search with PET-MAD, and its r²SCAN+rVV10 relaxations in our DFT code, 6 runs (96 atoms): 533 to 3,241 s each on 8 vCPUs (AMD EPYC 9755, Intel Xeon).", "one route's r²SCAN+rVV10 relaxations and elastic bands in our DFT code, with starts and steps from PET-MAD (96 atoms): 530 s on 8 vCPUs (AMD EPYC 9755).", "r²SCAN+rVV10 single points in our DFT code, with a search for lower electronic states and Bader charges (96 atoms): 612 s on 8 vCPUs (AMD EPYC 9755).", "the phases, bands and saddle relaxed again in r²SCAN, in our DFT code, with steps from PET-MAD (96 atoms): 368 s on 8 vCPUs (AMD EPYC 9755).", "r²SCAN single points in our DFT code, with a search for lower electronic states (96 atoms): 334 s on 8 vCPUs (AMD EPYC 9755).", "the phases, bands and saddle relaxed again in PBEsol, in our DFT code, with steps from PET-MAD (96 atoms): 310 s on 8 vCPUs (AMD EPYC 9755).", "PBEsol single points in our DFT code, with a search for lower electronic states (96 atoms): 83 s on 8 vCPUs (AMD EPYC 9755).", "the phases, bands and saddle relaxed again in LDA, in our DFT code, with steps from PET-MAD (96 atoms): 382 s on 8 vCPUs (AMD EPYC 9755).", "LDA single points in our DFT code, with a search for lower electronic states (96 atoms): 68 s on 8 vCPUs (AMD EPYC 9755).", "HSE06 single points in our DFT code, with a search for lower electronic states (96 atoms): 36 s on one H100."]}